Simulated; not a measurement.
{"formula": "Th3Pd4", "space_group": "R-3", "property": "orbital make-up of the electronic states", "method": {"name": "r²SCAN, with Löwdin's projections of the states", "program": "our DFT code", "known_error": "In our tests on 61 crystals, our DFT code and VASP agreed within 0.05 eV on a centre and 1 point on a share nine times in ten, but another choice of orbitals often changes a share by 10 to 60% of itself, and typically moves a centre by 0.1 eV, or by 0.3 for an early metal's d and 0.7 for a metal's p."}, "notes": ["Our DFT code projects the states on free atoms' orbitals, made orthogonal by Löwdin's method, and our own script averages over energy, so counts and shares are approximate.", "A shell's centre is the mean energy of the middle 80% of its filled states, over all its element's atoms, and its marks are the means around their 10% and 90% points. Its count includes its share of the bonds, so a formally empty shell has one too.", "Energies are from the Fermi level, and states are counted down to −12 eV, or −17 for Th 6d. A shell may have gaps between its marks, so its centre is a mean and needn't be a level. Weight in a distant band can pull a mark far out, and the centre too.", "Densities of states are of both spins, and are converged to about 5%, except beside narrow peaks and in dips. Those at the Fermi level are averaged over about 0.1 eV, so beside a steep edge they take in its tail.", "The rest of the states lies in shells that aren't named, such as most elements' outer s, or in no orbital, as between the atoms. Most metals' empty p shells aren't projected on, so their neighbours' counts and shares take in part of that weight.", "The d shell of Th is wide enough to take in part of the neighbours' states, so its weight in the filled states and at the Fermi level can be too high.", "The f shell of Th is empty in the free atom, so its count is mixed in from other states, and its weight in the filled states and at the Fermi level depends much on the projection.", "These states are calculated without spin–orbit coupling, which would split Th 5f and Th 6d."], "values": {"filled_shells": {"Th 6d": {"electrons_per_atom": 2.7, "centre_eV": -2.57, "lower_mark_eV": -4.8, "upper_mark_eV": -0.3}, "Th 5f": {"electrons_per_atom": 0.5, "centre_eV": -2.39, "lower_mark_eV": -4.4, "upper_mark_eV": -0.2}, "Pd 4d": {"electrons_per_atom": 9.1, "centre_eV": -3.78, "lower_mark_eV": -4.7, "upper_mark_eV": -2.6}}, "states_at_the_fermi_level_per_eV_per_atom": 0.69, "mean_states_per_eV_per_atom_in_ranges_from_the_fermi_level": {"−1.5 to 0 eV": 0.53, "−0.3 to 0 eV": 0.65, "0 to 0.3 eV": 0.62, "0 to 1.5 eV": 1.01}, "shares_at_the_fermi_level_percent": {"Th 6d": 56, "Th 5f": 15, "Pd 4d": 10, "the rest": 19}, "states_at_the_fermi_level_per_eV_per_atom_of_its_element": {"Th 6d": 0.9, "Th 5f": 0.24, "Pd 4d": 0.12}}, "structure": {"cell": {"a": 13.847, "c": 5.756}, "sites": [["Th", "18f", 0.0403, 0.2094, 0.2374], ["Pd", "3a", 0, 0, 0], ["Pd", "3b", 0, 0, 0.5], ["Pd", "18f", 0.0515, 0.4443, 0.3794]], "relaxed_in": "r²SCAN", "starting_structure": "a calculated one from the Materials Project"}, "ground_state": {"method": "r²SCAN", "program": "our DFT code", "energy_above_hull_meV_per_atom": 10, "magnetic_order": "none"}, "notes_on_the_results": {"notes": ["Within 1.5 eV of the Fermi level the density of states, per eV and atom and averaged over about 0.1 eV, is highest (1.31) at the upper end of that range. Within 1.5 eV of the Fermi level it is lowest (0.36) at −1.30 eV."]}, "run_times": {"this_property": ["Our DFT code, r²SCAN single point with density of states (14 atoms, 7×7×7 k-mesh, 13×13×13 k-mesh for the density of states): 1.8 min on 16 vCPUs (AMD EPYC)."]}}